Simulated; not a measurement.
{"property": "adsorption energy", "adsorbate": "AsH3", "adsorbate_name": "arsine", "adsorbate_formula": "H3As", "surface": "bare rutile SnO₂(110)", "series": ["Adsorption of the hydrides of Ge, As, Se and Br on bare rutile SnO₂(110), changing the element", "Adsorption of the hydrides of group 15 on bare rutile SnO₂(110), changing the element", "Adsorption of AsH3 on bare oxides, changing the oxide", "Adsorption of AsH3 on rutile SnO₂(110), changing how the surface is ended"], "definition": "The energy of the slab with one adsorbate, less those of the relaxed clean slab and the free adsorbate, so that a negative one means binding. It has no zero-point, thermal or spin–orbit term.", "method": "Plane-wave PAW DFT, with a dipole correction and Gaussian smearing of 0.01 eV, extrapolated to none. r²SCAN+rVV10 relaxed the slabs at a cutoff of 570 eV with the Γ point. rev-vdW-DF2, RPBE-D3, HSE06-D3 and ωB97M-V are self-consistent single points on those structures, at 510 eV (570 for ωB97M-V). D3 is the dftd3 library's, with zero damping for RPBE and Becke–Johnson damping for HSE06. The free adsorbate is in a box, at Γ. The DFT code's cutoffs are the middle of a smooth edge, and its single points have its search for lower electronic states. The slab's runs have no spin, and that with the adsorbate was tested for a magnetic state.", "slab": "The slab was cut from the bulk crystal, with 4 trilayers, of which the lowest 2 are held. Its back is bare and relaxed. Its cell has 96 O and 48 Sn, and one adsorbate on one side, which is 0.78 per nm².", "search": "The learned potential PET-MAD with D3 proposed poses from 80 starts and 48 further moves, and a second search proposed other sites for a product. DFT took a few steps in 10 trials, and went on to relax 4. The search was for the whole molecule, and didn't look for its reactions, whose products may lie much lower. Starts were put in contact, so a barrier may lie between the gas and a structure here.", "known_errors": "Against 25 measured energies of small molecules on bare MgO, TiO₂ and ZnO, r²SCAN+rVV10 passed our check. It missed them by 0.12 eV on average (20% of their mean), always binding too strongly, and changes between like cases by 0.08 eV (23%). The other methods' errors in the energies were 9% in rev-vdW-DF2, 17% in RPBE-D3, 24% in HSE06-D3 and 19% in ωB97M-V. None of those adsorbates had As, so this case counts as unchecked. In 76 adsorptions of molecules on silicon and, less often, its oxide and nitride, mostly weak ones, the mean differences from our values corrected to CCSD(T) were 8% (0.05 eV) for r²SCAN+rVV10, 10% for rev-vdW-DF2, 12% for ωB97M-V, 15% for RPBE-D3 and 17% for HSE06-D3. In 70 random cases, two searches that were at least as thorough as this one differed by over 0.05 eV in five (by up to 1.2 eV, or about 50%), and in a sixth only one of them found a minimum with the molecule whole. So a lower structure is missed in a few per cent or more. In 25 cases, 1.3 to 2 times the area moved the energy by 0.02 eV on average (1%), and 0.19 at most. In 27 cases on nine crystalline faces, a slab half as thick again moved it by 0.01 eV on average (1%) and 0.08 at most, but on rutile TiO₂(110) the thickness moved it by up to 0.3 eV (12%).", "notes": ["Binding on this face changes with the number of layers. On the bare slab, split water is bound about 0.1 eV (6%) more weakly than with five or six."], "doubts": ["Some of these results are doubtful; see the notes after them."], "adsorption_energy_eV": {"r²SCAN+rVV10": -1.13, "rev-vdW-DF2": -0.92, "RPBE-D3": -0.88, "HSE06-D3": -1.26, "ωB97M-V": -1.17}, "agreement": "The 5 functionals agree on the sign. They span 0.38 eV, or 34% of r²SCAN+rVV10's value.", "lower_product_from_another_start": {"about": "So in r²SCAN+rVV10 the whole adsorbate is at best metastable. The barrier to this wasn't calculated and may be high, and other products may lie lower.", "mesh": "This state may have a partly filled band, so it and the clean slab also had single points with a Γ-centred 3×3 mesh. Those raise its energy in r²SCAN+rVV10 by 0.89 eV (33% of the first value), and give the values here. A rise from filling a band belongs to this coverage, and would be smaller for a more dilute adsorbate.", "binding": "It is split into AsH2 (bonded to the surface's O) and H (bonded to the surface's O). Within the adsorbate 1 As–H bond opened.", "energy_from_the_same_zero_eV": {"r²SCAN+rVV10": -1.82, "rev-vdW-DF2": -2.25, "RPBE-D3": -1.91, "HSE06-D3": null, "ωB97M-V": null}, "why_null": {"HSE06-D3": "It was run only on the first mesh, which is too coarse for this state.", "ωB97M-V": "This state may have a partly filled band, which a hybrid with full exchange at long range doesn't suit."}, "the_same_on_the_first_mesh_which_is_too_coarse_eV": {"r²SCAN+rVV10": -2.72, "rev-vdW-DF2": -3.14, "RPBE-D3": -2.8, "HSE06-D3": -2.69, "ωB97M-V": null}}, "log10_of_the_desorption_rate_per_s": {"about": "Only an estimate, which takes the binding energy for the barrier. Its prefactor of 1e15 per second is assumed, and could be off by two or three powers of ten. Each 0.1 eV of error in the energy is about another, and r²SCAN+rVV10 mostly binds too strongly, so the true rate is probably higher, and may lie outside the range. A reaction may come first.", "150 °C": {"r²SCAN+rVV10": 2, "range_over_the_functionals": [0, 5]}, "300 °C": {"r²SCAN+rVV10": 5, "range_over_the_functionals": [4, 7]}}, "in_r²SCAN+rVV10": {"geometry": {"about": "A bond here is a distance within 0.4 Å of the sum of two covalent radii, or 0.3 Å with H.", "binding": "Its As is bonded to 1 Sn of the surface.", "bonds_to_the_surface": {"adsorbate As (which had bonds to 3 H) to surface Sn (which had bonds to 5 O)": {"ang": [2.76], "bond_index_ICOBI": [0.5]}}, "height_of_its_lowest_As_over_the_outermost_O_ang": 1.28, "its_most_changed_bonds_free_and_adsorbed_ang": {"As–H": [[1.516, 1.494], [1.516, 1.494], [1.516, 1.5]]}, "angles_free_and_adsorbed_deg": {"at its bonded As": [[91.4, 91.4, 91.5], [100.7, 101.2, 101.2]]}, "largest_move_in_the_slab_but_for_H_ang": {"O": 0.16}, "shortest_distance_to_its_periodic_images_ang": 9.68}, "parts_of_the_energy_eV": {"straining_the_slab": 0.2, "straining_the_adsorbate": 0.17, "joining_the_two_in_those_shapes": -1.5}, "rVV10's_term_within_the_whole_eV": -0.23, "bader_charges_e": {"net_on_the_adsorbate's_atoms": 0.26, "at_its_closest_bonds_before_and_after": {"adsorbate As (which had bonds to 3 H)": [0.75, 0.77], "surface Sn (which had bonds to 5 O)": [2.53, 2.45]}}, "dipole_of_the_free_adsorbate_debye": 0.24, "shift_of_the_vacuum_level_on_adsorption_eV": -0.83, "vibrations": {"about": "Harmonic and unscaled. The slab is fixed but for atoms bonded to the adsorbate (unless 6.5 or more times as heavy as their partner), so some modes are partly the slab's. The zero-point change is with all of it fixed. The adsorbed list has only modes with over 12% of their kinetic energy on the adsorbate. Modes against the surface are rough, and those under 100 cm⁻¹ aren't listed.", "free_per_cm": [2204, 2204, 2187, 1021, 1020, 929], "adsorbed_per_cm": [2311, 2298, 2263, 994, 984, 855, 366, 347, 163, 117], "change_of_zero_point_energy_on_adsorption_eV": 0.08}, "structure": {"about": "In Å, from the slab's nearest atom, with z along the outward normal.", "cell_ang": [[11.709, 0.0, 0.0], [4.018, 10.997, 0.0], [0.0, 0.0, 30.0]], "adsorbate": ["As -0.20 0.28 2.74", "H 0.51 -0.72 3.60", "H 0.30 1.57 3.31", "H -1.58 0.25 3.31"], "nearest_atoms_of_the_slab": ["Sn 0.00 0.00 0.00", "O -1.82 2.60 1.44", "O 1.91 -2.73 1.46", "O 0.64 1.97 0.05", "O -2.07 0.07 0.05", "O 2.07 -0.10 0.18", "O -0.62 -1.98 0.18", "O 0.72 4.54 1.46", "O -4.51 0.88 1.46", "Sn -0.59 3.64 0.26", "Sn -3.22 1.80 0.26"]}}, "orbital_levels_from_the_vacuum_eV": {"about": "A thin slab's edges differ from a thick crystal's, and may be those of either face. An empty level within 1.2 eV of the vacuum is left out.", "r²SCAN+rVV10": {"clean_slab_over_the_whole_zone": {"highest_filled": -7.83, "lowest_empty": -6.4}, "free_adsorbate": {"highest_filled": -7.06}, "with_the_adsorbate_on_the_mesh": {"highest_filled": -7.03, "lowest_empty": -5.54, "shares_of_those_on_the_adsorbate": [0.0, 0.01]}}, "HSE06": {"clean_slab_over_the_whole_zone": {"highest_filled": -8.64, "lowest_empty": -6.22}, "free_adsorbate": {"highest_filled": -7.54}, "with_the_adsorbate_on_the_mesh": {"highest_filled": -7.82, "lowest_empty": -5.34, "shares_of_those_on_the_adsorbate": [0.0, 0.01]}}}, "notes_on_the_results": {"doubts": ["In the product from another start the highest filled level lies on the slab, and in HSE06 is 1.8 eV above that of the clean one, when both are counted from the vacuum on the slab's far side. That is close to the clean one's gap on the relaxations' mesh (2.4 eV), given that a transfer of charge also shifts the bands. So electrons have probably gone into the slab's conduction band. That energy may then depend more than usual on the coverage and the functional, and a self-trapped state, which could be lower, wasn't searched for."]}, "runs_below": "They are those on the slab with its adsorbate, and any that ran out of memory. The references' had like inputs, and are left out with their warnings. The first steps were stopped after six on purpose, which the DFT code can call a failure.", "run_times": ["search for poses with the learned potential PET-MAD-S 1.6.0 and D3 (148 atoms): 1,592 s on 16 vCPUs (Intel Xeon).", "r²SCAN+rVV10 first steps from several poses in the DFT code, 3 runs (148 atoms): 132 to 694 s each on 8 vCPUs (AMD EPYC, Intel Xeon).", "r²SCAN+rVV10 relaxation, 3 runs (148 atoms): 78 to 145 s each on 8 vCPUs (AMD EPYC).", "relaxations with a learned potential, and not DFT (148 atoms): 25 s on one shared H100.", "r²SCAN+rVV10 forces at displaced structures, for vibrations, in the DFT code (148 atoms): 1,940 s on 8 vCPUs (AMD EPYC).", "r²SCAN+rVV10 single point, 2 runs (148 atoms): 297 to 370 s each on 8 vCPUs (Intel Xeon).", "rev-vdW-DF2 and RPBE single points, 2 runs (148 atoms): 44 to 168 s each on 8 vCPUs (AMD EPYC, Intel Xeon).", "HSE06 single point, 2 runs (148 atoms): 896 to 1,485 s each on 8 vCPUs (Intel Xeon).", "run in the DFT code that needed more memory, 2 runs: 663 to 2,061 s each on 8 vCPUs (AMD EPYC, Intel Xeon).", "ωB97M-V single point, 2 runs (148 atoms): 824 to 1,432 s each on 16 vCPUs (AMD EPYC).", "r²SCAN+rVV10 single point (148 atoms): 233 s on 16 vCPUs (Intel Xeon).", "rev-vdW-DF2 single point (148 atoms): 132 s on 16 vCPUs (Intel Xeon).", "RPBE single point (148 atoms): 176 s on 16 vCPUs (Intel Xeon)."]}